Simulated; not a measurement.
{"formula": "LiCoAsO4", "space_group": "Pnma", "property": "orbital make-up of the electronic states", "method": {"name": "r²SCAN+U (U = 2.3 eV on Co), with Löwdin's projections of the states", "program": "our DFT code", "known_error": "In our tests on eleven compounds of Cr to Ni, VASP's U, which acts on other orbitals than our DFT code's, gave the d states 1 to 9 points more of the valence edge, in one made the lowest empty state another band's, and moved the d states' centre up by up to 0.4 eV and the anion's p down by up to 0.6 in the five where those were compared, while another choice of orbitals often changes a share by 10 to 60% of itself."}, "notes": ["Our DFT code projects the states on free atoms' orbitals, made orthogonal by Löwdin's method, and our own script averages over energy, so counts and shares are approximate.", "A shell's centre is the mean energy of the middle 80% of its filled states, over all its element's atoms, and its marks are the means around their 10% and 90% points. Its count includes its share of the bonds, so a formally empty shell has one too.", "What a shell has below the lowest energy that is counted, as in the 2s bands of N, O and F, is left out, so its count can be short.", "Energies are from the valence-band top, and states are counted down to −12 eV, or −17 for As 4s. A shell may have gaps between its marks, so its centre is a mean and needn't be a level. Weight in a distant band can pull a mark far out, and the centre too.", "The U lowers the filled states of the shell that it acts on and raises the empty ones, so these figures depend on its size.", "The shares of the highest filled and the lowest empty state are means over any states that are degenerate with them. Those within 0.3 eV can differ, since a flatter band nearby can outweigh that state.", "The remaining notes are on the crystal's structure and ground state.", "In our tests on oxides, the gap in r²SCAN with a U missed measured ones by 0.5 eV on average, and was about as often too wide as too narrow.", "r²SCAN+U can choose the wrong magnetic order, or give one to a crystal that really has none."], "caution": "Some of these results are doubtful; see the notes after them.", "structure": {"cell": {"a": 10.439, "b": 5.99, "c": 4.89}, "sites": [["Li", "4a", 0, 0, 0], ["Co", "4c", 0.2224, 0.25, 0.4888], ["As", "4c", 0.4053, 0.25, 0.932], ["O", "4c", 0.0534, 0.25, 0.71], ["O", "4c", 0.4044, 0.25, 0.2741], ["O", "8d", 0.1701, 0.5312, 0.2752]], "relaxed_in": "r²SCAN+U (U = 2.3 eV on Co)", "starting_structure": "a calculated one from the Materials Project"}, "values": {"filled_shells": {"Co 3d": {"electrons_per_atom": 7.2, "centre_eV": -2.56, "lower_mark_eV": -5.2, "upper_mark_eV": -0.4}, "As 4s": {"electrons_per_atom": 0.5, "centre_eV": -9.34, "lower_mark_eV": -9.5, "upper_mark_eV": -8.2}, "As 4p": {"electrons_per_atom": 1.2, "centre_eV": -5.77, "lower_mark_eV": -6.7, "upper_mark_eV": -3.5}, "O 2p": {"electrons_per_atom": 5.1, "centre_eV": -3.57, "lower_mark_eV": -6.7, "upper_mark_eV": -1.4}}, "shares_within_0.3_eV_of_the_valence_band_top_percent": {"Co 3d": 70, "O 2p": 28, "the rest": 1}, "shares_within_0.3_eV_of_the_conduction_band_bottom_percent": {"O 2p": 18, "As 4s": 14, "Co 3d": 9, "As 4p": 1, "the rest": 58}, "shares_of_the_highest_filled_state_percent": {"Co 3d": 64, "O 2p": 34, "As 4p": 1, "the rest": 1}, "shares_of_the_lowest_empty_state_percent": {"O 2p": 17, "As 4s": 14, "Co 3d": 1, "As 4p": 1, "the rest": 67}}, "ground_state": {"method": "r²SCAN+U", "program": "our DFT code", "energy_above_hull_meV_per_atom": 6, "magnetic_order": "antiferromagnetic"}, "notes_on_the_results": {"notes": ["The rest of the states lies in shells that aren't named, such as most elements' outer s, or in no orbital, as between the atoms. At the conduction-band bottom it is so large that the named shells are a poor description. Most metals' empty p shells aren't projected on, so their neighbours' counts and shares take in part of that weight.", "The remaining notes are on the crystal's structure and ground state.", "The electrons with a U may settle in several states, and this is the lowest that a search found in this cell."]}, "run_times": {"this_property": ["Our DFT code, r²SCAN+U single point with density of states (28 atoms, 75 k-points, 720-point k-mesh for the density of states, spin-polarised): 3.0 min on 16 vCPUs (AMD EPYC)."]}}